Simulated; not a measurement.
{"material": "Ti₃Au on O-terminated diamond(001)", "family": "contacts to diamond", "design": {"semiconductor": "diamond", "face": "(001)", "contact": "Ti3Au", "termination": "O"}, "name": "Ti₃Au on O-terminated diamond(001)", "semiconductor": "diamond", "semiconductor_face": "(001)", "contact": "Ti3Au", "contact_structure": "relaxed from COD 1510314", "contact_space_group": "Pm-3n", "spin": "none, so any magnetic order is left out", "terminating_element": "O", "segregated_element": null, "method": "Periodic cells of alternating semiconductor and contact, each with two interfaces and its own orientation of the contact, which takes the strain. The learned potential PET-MAD chose each cell's endings and arrangement. Our DFT code then relaxed all but the semiconductor's middle in r²SCAN (PAW, 480 eV). A barrier joins r²SCAN's Fermi level to the bulk's HSE06 band edges through the electrostatic potential in that middle, with spin–orbit coupling in the valence edge. It and the interface energy are means of the cell's two interfaces. The interface energy is against the bulk semiconductor and the strained contact, whose strain energy is the learned potential's, at the chemical potentials given, which are in the middle of any range that is left free, and against the pure element for any added atoms. That with no reservoir has each cell at the potentials that favour it least, of those that the two crystals allow. A relaxation has settled once its forces are under 0.12 eV/Å and the next step promises under 0.03 eV, or once they are under 0.35 eV/Å and two steps have gained under 0.03 eV.", "check_against_measurements": {"summary": "This method failed its comparison with measurements on such contacts. Against published hole barriers of 38 contacts on bare or terminated diamond, it was 0.62 eV off (root mean square), and 0.31 eV too high on average. The difference between two contacts or terminations was 0.66 eV off, which ties with the 0.67 eV of predicting none. Compounds and interface energies are unchecked. That comparison came before terminated faces were made to keep their order, and a rerun of most of those cases was no better. The calculated gap is 5.30 eV, against a measured 5.47 (as quoted by Baumann and Nemanich, Journal of Applied Physics 83, 2072, 1998). So these values are this method's, and aren't known to be a real contact's.", "properties": {}}, "notes": ["with one cell, the barrier is that of the arrangement found, and another search could give a different one", "the interface energy includes the added atoms' binding, against their own gas or crystal, so it can be negative", "every interface is clean and at 0 K; the search lets the outer 3 to 4 Å of each crystal mix, which for a reactive metal can take up most or all of the contact, as that may be only 11 Å thick", "the search is short and can miss the lowest arrangement, and the barriers have no image lowering or band bending", "the k-mesh is shifted to leave out the zone's centre, so states at a band's very edge aren't sampled; a negative barrier means that the Fermi level lies in the band, and its size is rough", "VASP supplied the band edges' small steps from the k-mesh to the true extrema, and the spin–orbit shift", "each face has one terminating atom for each of its outer atoms, and the search favoured arrangements that keep that layer on it under the contact"], "electron_barrier_eV": 2.98, "hole_barrier_eV": 2.32, "hse06_band_gap_eV": 5.3, "interface_energy_J_per_m2": -5.79, "interface_energy_with_no_reservoir_J_per_m2": -5.71, "values_are": "means over the cells", "cells_without_a_result": 0, "barrier_standard_error_eV": 0.52, "barrier_standard_error_is": "from the 0.52 eV by which such a contact's cells usually scatter", "chemical_potentials_against_the_elements_eV": {"C": 0.0, "Ti": -0.27, "Au": -0.8}, "cells": [{"contact_face": "(100)", "contact_strains_percent": [-0.9, -0.9], "area_angstrom2": 25.4, "formula": "C88Au5O8Ti16", "electron_barrier_eV": 2.98, "hole_barrier_eV": 2.32, "interface_energy_J_per_m2": -5.79, "k_mesh": [6, 6, 1], "largest_force_eV_per_angstrom": 0.308, "relaxation_settled": true, "thickest_mixed_layer_angstrom": 0.0, "contact_atoms": 21, "contact_atoms_over_3.6_angstrom_from_the_semiconductors": 15, "structure_from_the_learned_potential": {"lattice_angstrom": [[5.035, 0.0, 0.0], [0.0, 5.035, 0.0], [-2.528, 1.258, 35.329]], "species": ["Ti", "Au", "Ti", "Ti", "Ti", "O", "O", "O", "O", "C", "C", "C", "C", "C", "C", "C", "C", "C", "C", "C", "C", "C", "C", "C", "C", "C", "C", "C", "C", "C", "C", "C", "C", "C", "C", "C", "C", "C", "C", "C", "C", "C", "C", "C", "C", "C", "C", "C", "C", "C", "C", "C", "C", "C", "C", "C", "C", "C", "C", "C", "C", "C", "C", "C", "C", "C", "C", "C", "C", "C", "C", "C", "C", "C", "C", "C", "C", "C", "C", "C", "C", "C", "C", "C", "C", "C", "C", "C", "C", "C", "C", "C", "C", "C", "C", "C", "C", "O", "O", "O", "O", "Ti", "Ti", "Ti", "Au", "Ti", "Ti", "Ti", "Au", "Ti", "Au", "Ti", "Ti", "Ti", "Ti", "Ti", "Au"], "cartesian_positions_angstrom": [[2.516, 2.518, -13.372], [2.515, 5.036, -12.406], [5.032, 1.267, -11.824], [5.031, 3.768, -11.825], [2.516, 2.519, -10.806], [1.196, 1.251, -10.167], [1.195, 3.787, -10.168], [3.833, 3.791, -10.165], [3.83, 1.244, -10.166], [0.803, 3.772, -8.838], [0.8, 1.256, -8.839], [4.221, 3.784, -8.835], [4.22, 1.255, -8.837], [1.177, 2.514, -8.019], [3.859, 2.517, -8.02], [1.162, -0.002, -8.024], [3.853, 0.001, -8.024], [2.517, 2.513, -7.2], [2.509, -0.004, -7.212], [5.033, 2.517, -7.04], [5.026, 5.037, -7.038], [2.516, 1.254, -6.28], [2.513, 3.773, -6.283], [5.034, 3.776, -6.182], [5.038, 1.26, -6.181], [1.271, 3.78, -5.338], [1.273, 1.259, -5.335], [3.763, 1.259, -5.342], [3.758, 3.778, -5.344], [1.269, 2.521, -4.453], [3.766, 2.52, -4.454], [3.765, 5.035, -4.453], [1.271, 5.036, -4.45], [2.518, 2.518, -3.561], [2.518, 0.0, -3.561], [0.0, 2.518, -3.561], [0.0, 0.0, -3.561], [2.518, 3.777, -2.67], [2.518, 1.259, -2.67], [0.0, 3.777, -2.67], [0.0, 1.259, -2.67], [3.777, 1.259, -1.78], [3.777, 3.777, -1.78], [1.259, 1.259, -1.78], [1.259, 3.777, -1.78], [3.777, 2.518, -0.89], [3.777, 5.036, -0.89], [1.259, 2.518, -0.89], [1.259, 5.036, -0.89], [0.0, 0.0, 0.0], [0.0, 2.518, 0.0], [2.518, 0.0, 0.0], [2.518, 2.518, 0.0], [0.0, 1.259, 0.89], [0.0, 3.777, 0.89], [2.518, 1.259, 0.89], [2.518, 3.777, 0.89], [1.259, 3.777, 1.78], [1.259, 1.259, 1.78], [3.777, 3.777, 1.78], [3.777, 1.259, 1.78], [1.259, 0.0, 2.67], [1.259, 2.518, 2.67], [3.777, 0.0, 2.67], [3.777, 2.518, 2.67], [2.518, 2.518, 3.561], [2.518, 0.0, 3.561], [5.036, 2.518, 3.561], [5.036, 0.0, 3.561], [5.034, 3.777, 4.44], [0.0, 1.258, 4.444], [2.519, 3.774, 4.454], [2.508, 1.261, 4.455], [1.246, 3.778, 5.338], [1.244, 1.264, 5.345], [3.782, 1.258, 5.334], [3.789, 3.776, 5.339], [1.238, 2.522, 6.233], [3.782, 2.516, 6.228], [1.235, 5.038, 6.233], [3.786, 5.032, 6.232], [2.512, 2.521, 7.068], [2.509, 0.001, 7.066], [-0.006, 2.52, 7.175], [-0.006, -0.0, 7.177], [2.507, 3.776, 7.926], [2.519, 1.263, 7.926], [5.021, 3.778, 8.094], [-0.006, 1.261, 8.098], [1.335, 3.77, 8.905], [3.68, 3.783, 8.901], [3.684, 1.267, 8.911], [1.339, 1.261, 8.905], [1.694, 2.51, 9.717], [3.312, 0.006, 9.711], [3.308, 2.525, 9.715], [1.698, 5.039, 9.711], [1.3, 2.501, 11.043], [1.302, 0.022, 11.039], [3.703, 0.015, 11.04], [3.707, 2.511, 11.042], [5.024, 3.779, 11.68], [2.503, 5.03, 12.694], [2.502, 2.53, 12.697], [5.02, 1.26, 13.283], [5.022, 3.776, 14.243], [3.736, 1.258, 15.603], [1.271, 1.258, 15.6], [2.504, 3.776, 15.468], [5.023, 3.776, 16.822], [5.023, 1.259, 18.103], [2.504, 5.027, 18.103], [2.504, 2.528, 18.103], [5.021, 3.774, 19.382], [3.739, 1.256, 20.606], [1.271, 1.257, 20.606], [2.504, 3.774, 20.742]]}, "structure_relaxed_in_r2scan": {"lattice_angstrom": [[5.035, 0.0, 0.0], [0.0, 5.035, 0.0], [-2.521, 1.26, 35.342]], "species": ["Ti", "Au", "Ti", "Ti", "Ti", "O", "O", "O", "O", "C", "C", "C", "C", "C", "C", "C", "C", "C", "C", "C", "C", "C", "C", "C", "C", "C", "C", "C", "C", "C", "C", "C", "C", "C", "C", "C", "C", "C", "C", "C", "C", "C", "C", "C", "C", "C", "C", "C", "C", "C", "C", "C", "C", "C", "C", "C", "C", "C", "C", "C", "C", "C", "C", "C", "C", "C", "C", "C", "C", "C", "C", "C", "C", "C", "C", "C", "C", "C", "C", "C", "C", "C", "C", "C", "C", "C", "C", "C", "C", "C", "C", "C", "C", "C", "C", "C", "C", "O", "O", "O", "O", "Ti", "Ti", "Ti", "Au", "Ti", "Ti", "Ti", "Au", "Ti", "Au", "Ti", "Ti", "Ti", "Ti", "Ti", "Au"], "cartesian_positions_angstrom": [[2.517, 2.516, -13.419], [2.517, 5.034, -12.424], [5.035, 1.274, -11.854], [5.035, 3.759, -11.855], [2.516, 2.516, -10.794], [1.197, 1.245, -10.163], [1.196, 3.786, -10.163], [3.837, 3.784, -10.165], [3.837, 1.248, -10.163], [0.813, 3.781, -8.837], [0.815, 1.255, -8.837], [4.232, 3.781, -8.843], [4.233, 1.25, -8.84], [1.175, 2.519, -8.017], [3.865, 2.517, -8.025], [1.183, -0.001, -8.022], [3.858, -0.004, -8.019], [2.523, 2.519, -7.214], [2.519, 0.007, -7.213], [5.035, 2.516, -7.033], [5.04, 5.035, -7.036], [2.514, 1.263, -6.285], [2.516, 3.78, -6.291], [5.038, 3.776, -6.182], [5.032, 1.257, -6.178], [1.274, 3.779, -5.342], [1.27, 1.259, -5.34], [3.758, 1.26, -5.34], [3.762, 3.776, -5.347], [1.274, 2.52, -4.452], [3.762, 2.521, -4.451], [3.763, 5.033, -4.454], [1.272, 5.036, -4.452], [2.518, 2.518, -3.561], [2.518, 0.0, -3.561], [0.0, 2.518, -3.561], [0.0, 0.0, -3.561], [2.518, 3.777, -2.67], [2.518, 1.259, -2.67], [0.0, 3.777, -2.67], [0.0, 1.259, -2.67], [3.777, 1.259, -1.78], [3.777, 3.777, -1.78], [1.259, 1.259, -1.78], [1.259, 3.777, -1.78], [3.777, 2.518, -0.89], [3.777, 5.036, -0.89], [1.259, 2.518, -0.89], [1.259, 5.036, -0.89], [0.0, 0.0, 0.0], [0.0, 2.518, 0.0], [2.518, 0.0, 0.0], [2.518, 2.518, 0.0], [0.0, 1.259, 0.89], [0.0, 3.777, 0.89], [2.518, 1.259, 0.89], [2.518, 3.777, 0.89], [1.259, 3.777, 1.78], [1.259, 1.259, 1.78], [3.777, 3.777, 1.78], [3.777, 1.259, 1.78], [1.259, 0.0, 2.67], [1.259, 2.518, 2.67], [3.777, 0.0, 2.67], [3.777, 2.518, 2.67], [2.518, 2.518, 3.561], [2.518, 0.0, 3.561], [5.036, 2.518, 3.561], [5.036, 0.0, 3.561], [5.028, 3.777, 4.443], [-0.002, 1.259, 4.443], [2.519, 3.777, 4.459], [2.518, 1.259, 4.453], [1.239, 3.775, 5.335], [1.244, 1.257, 5.336], [3.789, 1.258, 5.337], [3.79, 3.779, 5.347], [1.24, 2.516, 6.225], [3.791, 2.515, 6.227], [1.242, 5.034, 6.227], [3.792, 5.041, 6.233], [2.515, 2.515, 7.062], [2.515, 0.002, 7.068], [-0.002, 2.515, 7.174], [0.002, 0.003, 7.178], [2.518, 3.774, 7.916], [2.519, 1.26, 7.921], [5.034, 3.776, 8.094], [-0.007, 1.26, 8.103], [1.342, 3.779, 8.905], [3.69, 3.775, 8.908], [3.692, 1.258, 8.909], [1.338, 1.26, 8.902], [1.712, 2.514, 9.719], [3.328, 0.005, 9.726], [3.328, 2.51, 9.727], [1.712, 5.042, 9.72], [1.322, 2.509, 11.044], [1.322, 0.009, 11.044], [3.719, 0.014, 11.049], [3.721, 2.503, 11.05], [5.037, 3.777, 11.677], [2.518, 5.02, 12.737], [2.518, 2.534, 12.736], [5.035, 1.259, 13.306], [5.034, 3.777, 14.302], [3.756, 1.259, 15.601], [1.274, 1.259, 15.601], [2.516, 3.777, 15.505], [5.032, 3.777, 16.842], [5.032, 1.259, 18.112], [2.514, 5.026, 18.112], [2.514, 2.528, 18.112], [5.032, 3.777, 19.38], [3.755, 1.259, 20.622], [1.273, 1.259, 20.623], [2.514, 3.777, 20.718]]}}], "notes_on_the_results": {"notes": ["the search could add or remove atoms at the chemical potentials given, as if from a reservoir, and the interface energy includes what that gained; had the two crystals been their only source, with pure elements left over, the same cells would give −5.71 J/m², or less if those elements reacted in turn"]}, "run_times": ["structure search with the learned potential PET-MAD (117 atoms): 678 s on 16 vCPUs (AMD EPYC).", "r²SCAN relaxation in our DFT code (117 atoms): 239 s on 16 vCPUs (AMD EPYC).", "r²SCAN single point in our DFT code (117 atoms): 330 s on 16 vCPUs (Intel Xeon)."]}